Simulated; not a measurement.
{"formula": "ZrSiS", "space_group": "P4/nmm", "property": "relaxed structure and formation energy", "method": {"name": "r²SCAN", "program": "dft", "known_error": "On compounds other than oxides and halides in our tests, it missed measured formation enthalpies by 0.06 eV per atom and volumes by 1.6% on average. Its competing phases and elements may have used any of our builds. Put on one zero, their energies agreed within 0.13 meV per atom in nine of ten, but about one magnetic run in fifty ended in another state."}, "notes": ["A learned potential took the relaxation's first steps, and DFT finished it. No distortion of lower symmetry was looked for, except any that an order of spins or orbitals brings, so the crystal may be unstable against one.", "The hull is built from a list of measured and predicted phases of these elements, in the same method. Most of those were relaxed by a learned potential and then loosely by DFT, which in a few left the potential's cell as it was.", "In our tests the cohesive energies of 22 transition metals missed by 0.4 eV per atom on average, and a compound carries its elements' errors in proportion.", "The states at the Fermi level are averaged over about 0.1 eV.", "Our list of phases has no other structure of this formula, so none was compared."], "values": {"formation_energy_eV_per_atom": -1.357, "energy_above_hull_meV_per_atom": 0, "cohesive_energy_eV_per_atom": 5.79, "band_gap_eV": 0.0, "states_at_fermi_level_per_eV_per_atom": 0.12, "unenhanced_sommerfeld_coefficient_mJ_per_K2_per_mol_of_atoms": 0.28, "density_g_per_cm3": 4.9, "volume_Å3_per_atom": 17.1, "magnetic_order": "none", "dimensions_of_bonding": 3, "is_polar": false, "nearest_neighbours_Å": {"Si–Si": 2.51, "Zr–S": 2.66}, "neighbours": {"Zr": "5 S (4 at 2.66 and 1 at 2.89 Å), 4 Si at 2.82 Å and 4 Zr at 3.55 Å", "Si": "4 Si at 2.51 Å and 4 Zr at 2.82 Å", "S": "5 Zr (4 at 2.66 and 1 at 2.89 Å) [SZr₅ square pyramid]"}, "lowest_mixture_of_other_formulas": [{"formula": "Zr2S3", "space_group": "C2/m", "share_of_atoms": 0.556, "formation_energy_eV_per_atom": -1.866, "structure_is_by_analogy": true}, {"formula": "ZrSi2", "space_group": "Cmcm", "share_of_atoms": 0.333, "formation_energy_eV_per_atom": -0.658, "structure_is_from": "the Materials Project"}, {"formula": "Si", "share_of_atoms": 0.111}], "energy_above_that_mixture_meV_per_atom": -101}, "measured": ["Measured at an unlisted temperature: a = 3.550 Å and c = 8.070 Å (Onken et al., Zeitschrift für anorganische und allgemeine Chemie 333, 267, 1964; COD 1538429). The relaxed volume is 0.9% larger. In the measured cell, the relaxed fractional coordinates put every atom within 0.03 Å of its measured place.", "The measured bulk modulus is 141 GPa, fitted up to 30 GPa, across changes of structure, by x-ray diffraction under pressure (Singha et al., arXiv:1712.08568, 2017).", "The measured slope of the bulk modulus with pressure is 5.1, fitted up to 30 GPa, across changes of structure, by x-ray diffraction under pressure (Singha et al., arXiv:1712.08568, 2017).", "The measured resistivity is 15 μΩ cm, in the basal plane, with the current along [100], at 300 K, on a single crystal (Sankar et al., Scientific Reports, 2017).", "The measured plasma energy is 1.08 eV, along c, by polarised reflectivity (quoted by Ebad-Allah et al., arXiv:2208.05177, 2022).", "The measured plasma energy is 2.98 eV, in the basal plane, at 300 K, from a fit to optical conductivity, on a single crystal (Schilling et al., arXiv:1707.09620, 2017).", "Measured: band gap 0 eV (tetragonal layered, metallic, no gap).", "Measured: density 4.91 g/cm³ (tetragonal, directly measured density).", "Measured: density 4.96 g/cm³ (tetragonal, calculated from X-ray cell).", "Measured: volume 16.95 Å³/atom (diffraction)."], "structure": {"origin_choice": 2, "cell": {"a": 3.549, "c": 8.146}, "sites": [["Zr", "2c", 0.25, 0.25, 0.2684], ["Si", "2a", 0.75, 0.25, 0], ["S", "2c", 0.25, 0.25, 0.6228]], "relaxed_in": "r²SCAN", "before_relaxation": {"source": "a measured one from the Crystallography Open Database", "space_group": "P4/nmm", "origin_choice": 2, "cell": {"a": 3.55, "c": 8.07}, "sites": [["Zr", "2c", 0.25, 0.25, 0.271], ["Si", "2a", 0.75, 0.25, 0], ["S", "2c", 0.25, 0.25, 0.622]]}}, "notes_on_the_results": {"notes": ["Through its 5 S, Zr shares edges with 8 Zr, and corners with 4 Zr (Zr–S–Zr 141°). That count leaves out Si.", "The formation energy is relative to ω-Zr (lower in r²SCAN than its usual form), diamond Si and orthorhombic S₈.", "The relaxed crystal is itself among the listed phases, one from the Materials Project, and the Materials Project or the COD lists a sample in its space group.", "No lower state came from starting with parallel spins.", "It has no gap, as the valence and conduction bands overlap, by at least 0.37 eV."]}, "run_times": {"relaxation_and_ground_state": ["r²SCAN single point, 5 runs (6 atoms): from 5 s (294 k-points, light settings) to 10 s (100 k-points, spin-polarised) on 4 vCPUs (AMD EPYC), summing to 38 s.", "r²SCAN relaxation (6 atoms, 384 k-points, 5 steps): 12 s on 4 vCPUs (AMD EPYC).", "r²SCAN single point with band energies, 3 runs (6 atoms, 432 k-points): from 6 s (bands at 10 k-points) to 12 s (bands at 205 k-points) on 4 vCPUs (AMD EPYC), summing to 26 s.", "r²SCAN single point with band energies (6 atoms, 432 k-points, bands at 620 k-points): 11 s on 16 vCPUs (AMD EPYC).", "Together these used 8.0 vCPU-minutes."]}}